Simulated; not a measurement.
{"formula": "YZrAu", "space_group": "P2_1/m", "property": "relaxed structure and formation energy", "method": {"name": "r²SCAN", "program": "our DFT code", "known_error": "On alloys and other crystals with few anions or none in our tests, it missed measured formation enthalpies by 0.05 eV per atom and volumes by 1.5% on average. Its competing phases and elements may have used any of our builds. Put on one zero, their energies agreed within 0.13 meV per atom in nine of ten, but about one magnetic run in fifty ended in another state."}, "notes": ["A learned potential took the relaxation's first steps, and DFT finished it. No distortion of lower symmetry was looked for, except any that an order of spins or orbitals brings, so the crystal may be unstable against one.", "The values with spin–orbit coupling rest on a further run, with no atom moved and the spins started along c. All the others leave it out. In our tests on six compounds, our DFT code and VASP differed by 0.01 eV per atom on average in the coupling's effect on the formation energy.", "The hull is built from a list of measured and predicted phases of these elements, in the same method. Most of those were relaxed by a learned potential and then loosely by DFT, which in a few left the potential's cell as it was.", "In our tests the cohesive energies of 22 transition metals missed by 0.4 eV per atom on average, and a compound carries its elements' errors in proportion.", "The states at the Fermi level are averaged over about 0.1 eV.", "The formation energy is relative to hcp Y (ferromagnetic in r²SCAN, unlike the real metal; the moments lower that metal by about 40 meV per Y atom), ω-Zr (lower in r²SCAN than its usual form) and fcc Au.", "Our list of phases has no other structure of this formula, so none was compared."], "caution": "Some of these results are doubtful; see the notes after them.", "values": {"formation_energy_eV_per_atom": -0.557, "energy_above_hull_meV_per_atom": 81, "cohesive_energy_eV_per_atom": 4.97, "band_gap_eV": 0.0, "states_at_fermi_level_per_eV_per_atom": 0.83, "unenhanced_sommerfeld_coefficient_mJ_per_K2_per_mol_of_atoms": 1.95, "density_g_per_cm3": 8.71, "volume_Å3_per_atom": 23.97, "magnetic_order": "ferromagnetic", "kind_of_order_is_decided_in_this_method": false, "net_moment_μB_per_formula_unit": 0.35, "formation_energy_with_spin_orbit_eV_per_atom": -0.59, "band_gap_with_spin_orbit_eV": 0.0, "states_at_fermi_level_with_spin_orbit_per_eV_per_atom": 0.85, "dimensions_of_bonding": 3, "is_polar": false, "nearest_neighbours_Å": {"Zr–Au": 2.77, "Y–Au": 3.04}, "neighbours": {"Y": "5 Au (3 at 3.04 and 2 at 3.07 Å), 4 Zr (2 at 3.54, 1 at 3.59 and 1 at 3.66 Å) and 4 Y (2 at 3.71 and 2 at 3.72 Å)", "Zr": "4 Au (1 at 2.77, 1 at 2.84 and 2 at 3.47 Å), 6 Zr (2 at 3.03, 2 at 3.04 and 2 at 3.72 Å) and 4 Y (2 at 3.54, 1 at 3.59 and 1 at 3.66 Å)", "Au": "4 Zr (1 at 2.77, 1 at 2.84 and 2 at 3.47 Å) and 5 Y (3 at 3.04 and 2 at 3.07 Å)"}, "shortest_distances_of_other_pairs_Å": {"Au–Au": 3.72}, "lowest_mixture_of_other_formulas": [{"formula": "YAu", "space_group": "Cmcm", "share_of_atoms": 0.667, "formation_energy_eV_per_atom": -0.957, "structure_is_from": "the Materials Project"}, {"formula": "Zr", "share_of_atoms": 0.333}], "energy_above_that_mixture_meV_per_atom": 81}, "structure": {"cell": {"a": 3.722, "b": 4.71, "c": 8.222, "beta": 93.75}, "sites": [["Y", "2e", 0.2191, 0.25, 0.1497], ["Zr", "2e", 0.7554, 0.25, 0.5281], ["Au", "2e", 0.278, 0.25, 0.7832]], "relaxed_in": "r²SCAN", "before_relaxation": {"source": "a calculated one from the Alexandria database", "space_group": "P2_1/m", "cell": {"a": 3.7, "b": 4.713, "c": 8.293, "beta": 93.45}, "sites": [["Y", "2e", 0.2174, 0.25, 0.1506], ["Zr", "2e", 0.7542, 0.25, 0.5207], ["Au", "2e", 0.2775, 0.25, 0.7829]]}}, "notes_on_the_results": {"notes": ["Another state ties with parallel spins, which are shown by convention.", "The magnetic order is undecided, since the lowest states are too close to rank with confidence. DFT often gives a metal weak moments that the real one lacks, so this one's may not be real."]}, "run_times": {"relaxation_and_ground_state": ["The learned potential PET-MAD, first guess at the structure, which DFT may not use (6 atoms): 17 s on 4 vCPUs (AMD EPYC).", "Our DFT code, r²SCAN single point, 9 runs (6 atoms): from 16 s (210 k-points, light settings) to 45 s (210 k-points, spin-polarised, light settings) on 4 vCPUs (Intel Xeon), summing to 4.5 min.", "Our DFT code, r²SCAN single point, 11 runs (spin-polarised): from 9 s to 40 s (both of those: 12 atoms, 120 k-points, light settings) on 16 vCPUs, summing to 4.0 min.", "Our DFT code, r²SCAN relaxation, 4 runs (spin-polarised): from 18 s (6 atoms, 280 k-points, 8 steps) to 65 s (12 atoms, 320 k-points, 5 steps) on 16 vCPUs (AMD EPYC), summing to 2.5 min.", "Our DFT code, r²SCAN single point with band energies (6 atoms, 640 k-points, bands at 431 k-points, spin-polarised): 16 s on 16 vCPUs (AMD EPYC).", "Our DFT code, r²SCAN single point with density of states (6 atoms, 140 k-points, 1,120-point k-mesh for the density of states, spin-polarised): 23 s on 16 vCPUs (Intel Xeon).", "Our DFT code, r²SCAN+SOC single point with density of states (6 atoms, 140 k-points, 1,120-point k-mesh for the density of states): 27 s on 16 vCPUs (AMD EPYC).", "Together these used 2.3 vCPU-hours."]}}